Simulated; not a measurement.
{"formula": "Pd8CuSb2", "space_group": "Immm", "property": "Bader charges", "method": {"name": "r²SCAN, with Bader's analysis of the density", "program": "our DFT code", "known_error": "In our tests on over 100 crystals, our DFT code's and VASP's mean charges of an element differed by 0.01 e in the median, and by about 0.3 e at most, in perchlorates, where our DFT code's match a calculation with all the electrons."}, "notes": ["A Bader charge is not an oxidation state: in a salt it's usually smaller, and in an alloy it also counts how the atoms share the space.", "Our own script averages the atoms' charges, and gives any maximum of the density on a bond between two like atoms of a non-metal or metalloid to those atoms.", "Electrons between the atoms, as in an electride, count as an atom's unless the density has a maximum there.", "The values leave out spin–orbit coupling."], "structure": {"cell": {"a": 4.168, "b": 7.331, "c": 11.591}, "sites": [["Pd", "4g", 0, 0.2981, 0], ["Pd", "4i", 0, 0, 0.141], ["Pd", "8l", 0, 0.2303, 0.3431], ["Cu", "2b", 0, 0.5, 0.5], ["Sb", "4j", 0.5, 0, 0.3103]], "relaxed_in": "r²SCAN", "starting_structure": "a calculated one from the Alexandria database"}, "values": {"mean_charges_e": {"Pd": -0.2, "Cu": 0.25, "Sb": 0.69}, "mean_basin_volumes_Å3": {"Pd": 16.5, "Cu": 11.8, "Sb": 16.5}}, "ground_state": {"method": "r²SCAN", "program": "our DFT code", "energy_above_hull_meV_per_atom": 15, "magnetic_order": "none"}, "run_times": {"this_property": ["Our DFT code, r²SCAN single point with Bader charges (11 atoms, 540 k-points): 51 s on 4 vCPUs (AMD EPYC)."]}}